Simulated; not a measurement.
{"formula": "C11H14N2O4", "space_group": "P2_1", "property": "Bader charges", "method": {"name": "r²SCAN+rVV10, with Bader's analysis of the density", "program": "our DFT code", "known_error": "In our tests on over 100 crystals, our DFT code's and VASP's mean charges of an element differed by 0.01 e in the median, and by about 0.3 e at most, in perchlorates, where our DFT code's match a calculation with all the electrons."}, "notes": ["Sites are numbered by element in the order of the structure's list, and are given only where an element's atoms differ by 0.05 e or more.", "A Bader charge is not an oxidation state: in a salt it's usually smaller, and in an alloy it also counts how the atoms share the space.", "Our own script averages the atoms' charges, and gives any maximum of the density on a bond between two like atoms of a non-metal or metalloid to those atoms.", "The remaining notes are on the crystal's structure and ground state.", "In a crystal of molecules, the gap in r²SCAN+rVV10 was typically 35 to 45% narrower than by G₀W₀ in our tests."], "structure": {"cell": {"a": 3.999, "b": 15.918, "c": 8.391, "beta": 96.76}, "sites": [["C", "2a", -0.0134, 0, 0.301], ["C", "2a", 0.0131, 0.148, 0.364], ["C", "2a", 0.0633, 0.928, 0.2018], ["C", "2a", 0.0814, 0.0809, 0.2668], ["C", "2a", 0.1653, 0.6364, 0.499], ["C", "2a", 0.1767, 0.4863, 0.5617], ["C", "2a", 0.1992, 0.6631, 0.1133], ["C", "2a", 0.2492, 0.5519, 0.4659], ["C", "2a", 0.2825, 0.8855, 0.9625], ["C", "2a", 0.4135, 0.9295, 0.8239], ["C", "2a", 0.4262, 0.6879, 0.2645], ["H", "2a", 0.0094, 0.7112, 0.0813], ["H", "2a", 0.0726, 0.6031, 0.1276], ["H", "2a", 0.0573, 0.8483, 0.9253], ["H", "2a", 0.1648, 0.7572, 0.4276], ["H", "2a", 0.2165, 0.0934, 0.1653], ["H", "2a", 0.2437, 0.4227, 0.5316], ["H", "2a", 0.2168, 0.9684, 0.7596], ["H", "2a", 0.378, 0.5394, 0.3624], ["H", "2a", 0.3509, 0.6567, 0.0138], ["H", "2a", 0.373, 0.4694, 0.1321], ["H", "2a", 0.3746, 0.1415, 0.7084], ["H", "2a", 0.4711, 0.8448, 0.0279], ["H", "2a", 0.4508, 0.2477, 0.7538], ["H", "2a", 0.4959, 0.8835, 0.7406], ["O", "2a", 0.0111, 0.8549, 0.2347], ["O", "2a", 0.0655, 0.2913, 0.3987], ["O", "2a", 0.1965, 0.9515, 0.0699], ["O", "2a", 0.3109, 0.2332, 0.2101], ["N", "2a", 0.1358, 0.2284, 0.3216], ["N", "2a", 0.2512, 0.699, 0.4056]], "relaxed_in": "r²SCAN+rVV10", "starting_structure": "a measured one from the Crystallography Open Database"}, "values": {"mean_charges_e": {"C": 0.29, "H": 0.08, "O": -0.86, "N": -0.5}, "charges_of_unlike_sites_e": {"C1": 0.02, "C2": 0.3, "C3": 1.62, "C4": 0.01, "C5": 0.58, "C6": -0.02, "C7": -0.03, "C8": -0.02, "C9": 0.43, "C10": -0.02, "C11": 0.38, "H1": 0.05, "H2": 0.0, "H3": 0.06, "H4": 0.51, "H5": 0.13, "H6": 0.11, "H7": 0.01, "H8": 0.07, "H9": 0.03, "H10": 0.01, "H11": 0.02, "H12": 0.06, "H13": 0.07, "H14": 0.07, "O1": -1.24, "O2": -0.53, "O3": -1.16, "O4": -0.52, "N1": 0.29, "N2": -1.28}, "mean_basin_volumes_Å3": {"C": 8.9, "H": 5.9, "O": 15.8, "N": 9.7}}, "ground_state": {"method": "r²SCAN+rVV10", "program": "our DFT code", "energy_above_hull_meV_per_atom": 268, "magnetic_order": "none"}, "notes_on_the_results": {"notes": ["The remaining notes are on the crystal's structure and ground state.", "Its volume ends 8% smaller than in the measured structure from which it began. The calculation leaves out thermal and zero-point expansion."]}, "run_times": {"this_property": ["Our DFT code, r²SCAN+rVV10 single point with Bader charges (62 atoms, 80 k-points): 57 s on 16 vCPUs (Intel Xeon)."]}}